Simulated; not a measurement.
{"step": "SiCl2OC(CH3)(CHC(CH3)(O))* → SiClOC(CH3)(CHC(CH3)(O))* + Cl*", "face": "NiSi(010)", "about": "Part of a network of reactions for the thermal atomic layer deposition of NiSi on itself. The slab was cut from the crystal at rev-vdW-DF2's lattice (a = 5.156, b = 3.364, c = 5.600 Å), and is 6.7 Å thick, with its lowest 40% of atoms held and Ni and Si outermost. In rev-vdW-DF2 its surface energy is 16% above that of the lowest face that was tried, (111), at chemical potentials midway between those of the film's equilibria with its two neighbouring solids. In rev-vdW-DF2's tests of this slab with Cl, CO and an adatom, a finer k-mesh than the energies' moved an energy of adsorption by up to 0.01 eV (0.9%), a wider cell (where the site was the same) by 0.05 eV (3.9%), and more held layers by 0.03 eV (2.3%), where the percentages are of those energies' mean size. Large adsorbates in the wide cell also shift the top atoms sideways, by up to 0.5 Å, which those tests don't cover. ", "method": "Plane-wave PAW DFT in our DFT code. rev-vdW-DF2 made the structures and vibrations, from starts that learned potentials proposed, and r²SCAN+rVV10, optB88-vdW and RPBE are single points on those structures. optB88-vdW is close kin to rev-vdW-DF2, so their agreement shows little, and RPBE has no dispersion, so it binds large fragments too weakly. A star marks what is adsorbed. Each fragment is alone in its cell on a clean face, where a film that grows is crowded and rough. Energies are electronic, with no zero-point energy unless they say so. The slab is Ni60Si60, with its lowest 48 atoms held, in a cell of 1.73 nm² by 25 Å, with a dipole correction. Its k-mesh is 2×2 shifted for structures and 3×3 shifted for energies, which are extrapolated from a Gaussian smearing of 0.2 eV. Each energy had a search for lower electronic states. rev-vdW-DF2's also tested for a magnet, and the other methods have spin only where it found one. Wavenumbers are with the slab held still, so by the reduced mass the stretch of a bond to one of its atoms is too low, by up to about half where that atom is much the lighter. Reactants and products are each at their lowest found, and apart, from runs that aren't among those timed here. Atoms count as bonded within 1.22 times the sum of their covalent radii plus 0.1 Å, and hollows of different stacking aren't told apart.", "search": "The learned potential PET-MAD began 18 scans and 40 guesses with the bonds half made, and refined the lowest, which it also tried at 24 other places. Another learned potential climbed from 32 copies of the lowest tops. DFT tried 2 of the lowest paths, and a lower one may exist. Moves between sites and conformers are taken to be faster than the step. One calculator jumped between all these structures, which is the likely cause of any warning on its trajectory's energy.", "known_errors": ["Against 15 barriers of small molecules on Ru, Rh, Ir and NiAl, derived from measurements (three are those of functionals that match molecular beams, one of them RPBE), the mean absolute error was 0.41 eV (46% of the mean size) in rev-vdW-DF2, 0.50 (55%) in r²SCAN+rVV10, 0.35 (39%) in optB88-vdW and 0.16 (18%) in RPBE. On average rev-vdW-DF2 put the 7 from the gas 0.56 eV (77%) too low, the 5 splittings on the surface 0.29 eV (31%) too low and the 3 recombinations 0.28 eV (22%) too high. In rev-vdW-DF2, 29 differences between them of over 0.2 eV (0.87 on average) were 58% off, and 86% had the right sign. So rev-vdW-DF2 missed our pass mark (0.2 eV and 25%, with differences under 50% off and 85% right in sign). RPBE met it. Trends between faces are barely tested. No measured case had a halogen, a precursor or a large ligand, or was on Mo or a silicide.", "A random 162 steps were searched again on PET-MAD alone, about three times as hard and from another seed. In rev-vdW-DF2 its top was over 0.1 eV lower (about 14% of a typical barrier) in 24, and that much higher in 11. Only 10 of the lower ones were converged saddles that lead to the products, and those were at most 0.5 eV lower.", "As a test of the program alone, VASP made r²SCAN+rVV10 single points on the same structures for 1099 steps of smaller fragments without spin. Its barriers differed from our DFT code's by a mean 0.004 eV (0.6% of their mean size), and by at most 0.03."], "outcome": "The top is a saddle that was converged on DFT's forces, with a negative curvature along its mode. DFT relaxations from its two sides gave the structures before and after it. Those could stop at 0.05 eV/Å, so either may be a shelf and no true minimum.", "top_above_the_reactants_eV": {"rev-vdW-DF2": -0.02, "r²SCAN+rVV10": -0.01, "optB88-vdW": 0.05}, "reaction_energy_eV": {"rev-vdW-DF2": -0.79, "r²SCAN+rVV10": -0.96, "optB88-vdW": -0.66, "signs": "agree"}, "rates": {"about": "By transition-state theory, at kT/h over the highest in free energy of the top and the two sides, with no tunnelling, diffusion or count of equivalent paths. Where two fragments meet, a constant is per site, and is to be multiplied by both coverages. The adsorbate's atoms vibrate harmonically on a rigid slab, with imaginary modes and those under 50 cm⁻¹ raised to that, which understates the entropy of what is loosely bound.", "°C": [200, 300, 400], "forward": {"rev-vdW-DF2_zero_point_change_to_the_top_eV": -0.05, "rev-vdW-DF2_prefactor_over_the_top_at_300_°C_per_s": "1.7e+12", "log10_rate_constant_per_s": {"rev-vdW-DF2": [12.9, 12.8, 12.7], "r²SCAN+rVV10": [12.8, 12.7, 12.7], "optB88-vdW": [12.2, 12.2, 12.3], "RPBE": [7.3, 8.2, 8.8], "range": [5.6, 4.6, 3.9], "range_without_RPBE": [0.7, 0.6, 0.4]}}, "backward": {"rev-vdW-DF2_zero_point_change_to_the_top_eV": -0.02, "rev-vdW-DF2_prefactor_over_the_top_at_300_°C_per_s": "5.3e+12", "log10_rate_constant_per_s": {"rev-vdW-DF2": [4.7, 6.1, 7.1], "r²SCAN+rVV10": [2.8, 4.5, 5.8], "optB88-vdW": [5.4, 6.7, 7.6], "RPBE": [3.6, 5.2, 6.4], "range": [2.6, 2.2, 1.8], "range_without_RPBE": [2.6, 2.2, 1.8]}}}, "in_rev-vdW-DF2": {"apart": {"SiCl2OC(CH3)(CHC(CH3)(O))*": "C to 1 Si; O to 1 Si; C to 1 Ni; Si to 1 Si", "SiClOC(CH3)(CHC(CH3)(O))*": "C to 1 Ni and 1 Si; O to 1 Si (×2); C to 1 Ni; C to 1 Si; Si to 2 Ni and 2 Si", "Cl*": "Cl to 1 Si"}, "along_the_path": {"before": {"eV_against_the_top_on_the_structures_mesh": -0.05, "parting_Si15–Cl16_Å": 2.32, "bonded": "C to 1 Si; O to 1 Si (×2); C to 1 Ni (×2); Si to 1 Ni and 1 Si; Cl to 1 Si"}, "top": {"eV_against_the_top_on_the_structures_mesh": 0.0, "parting_Si15–Cl16_Å": 2.74, "bonded": "C to 1 Si; O to 1 Si (×2); C to 1 Ni (×2); Si to 1 Ni and 1 Si; Cl to 1 Si"}, "after": {"eV_against_the_top_on_the_structures_mesh": -0.32, "parting_Si15–Cl16_Å": 3.63, "bonded": "C to 1 Si; O to 1 Si (×2); C to 1 Ni; C to 1 Ni and 1 Si; Si to 2 Ni and 1 Si; Cl to 1 Si"}}, "at_the_top": {"bonds_to_the_slab_Å": {"C5–Si(s)": [2.01], "O6–Si(s)": [1.67], "C7–Ni(s)": [2.19], "C9–Ni(s)": [2.19], "O14–Si(s)": [1.85], "Si15–Ni(s)": [2.16], "Si15–Si(s)": [2.89], "Cl16–Si(s)": [2.21]}, "own_bonds_Å": {"C1–C5": 1.53, "C5–O6": 1.44, "C5–C7": 1.51, "C7–C9": 1.39, "C9–C10": 1.5, "C9–O14": 1.48, "O14–Si15": 1.79, "Si15–Cl17": 2.08}, "bader_charge_e": -2.22, "bader_charges_e": {"C1": 0.02, "C5": -0.03, "O6": -1.32, "C7": -0.07, "C9": 0.22, "C10": 0.05, "O14": -1.44, "Si15": 1.58, "Cl16": -0.71, "Cl17": -0.72}, "work_function_eV": {"clean": 5.02, "with_it": 4.55}, "d_band_centre_of_the_bonded_atoms_when_clean_eV": -1.77, "largest_move_of_a_slab_atom_Å": 0.34, "wavenumbers_cm-1": "66i 70 84 90 120 136 141 158 173 192 205 214 228 253 261 276 303 346 373 402 477 507 520 541 578 652 732 802 879 919 990 1010 1015 1046 1073 1128 1217 1352 1358 1410 1414 1420 1429 1492 2919 2928 2985 2987 3021 3034 3070", "structure_Å": "C1 0.00 0.00 2.90; H2 0.10 -0.70 3.75; H3 -1.07 0.12 2.68; H4 0.40 0.97 3.19; C5 0.71 -0.57 1.67; O6 0.05 -1.83 1.43; C7 2.16 -0.84 1.94; H8 2.33 -1.75 2.53; C9 3.19 0.09 2.03; C10 4.33 0.09 2.99; H11 5.22 0.58 2.57; H12 4.04 0.63 3.91; H13 4.59 -0.94 3.25; O14 2.94 1.45 1.48; Si15 2.10 3.00 1.78; Cl16 4.63 4.02 2.02; Cl17 1.84 2.96 3.85; Si(s) 0.29 0.53 0.04; Si(s) 0.19 -2.67 0.00; Ni(s) 3.51 -1.14 0.24; Si(s) 3.66 1.08 -0.18; Si(s) 3.81 4.52 0.02; Ni(s) 1.56 4.18 0.05"}}, "notes": ["Whatever has over nine atoms other than H is in a wider cell than the rest. Each energy is taken against its own cell's clean slab."], "run_times": ["a search for a fragment's poses with the learned potential PET-MAD (137 atoms): 1,405 s on 16 vCPUs (AMD EPYC).", "a search for a step's saddles with the learned potential PET-MAD (137 atoms): 1,449 s on 16 vCPUs (AMD EPYC).", "rev-vdW-DF2 search for a saddle and its ends in our DFT code, with the learned potential PET-MAD choosing the steps (137 atoms): 815 s on 16 vCPUs (AMD EPYC).", "rev-vdW-DF2 relaxation of a slab in our DFT code (120 atoms): 128 s on 16 vCPUs (Intel Xeon).", "rev-vdW-DF2 single point on a slab in our DFT code, with a search for lower electronic states, 3 runs (120 to 137 atoms): 95 to 2,189 s each on 16 vCPUs (Intel Xeon).", "r²SCAN+rVV10 single point on a slab in our DFT code, with a search for lower electronic states, 2 runs (120 to 137 atoms): 472 to 726 s each on 16 vCPUs (Intel Xeon).", "optB88-vdW single point on a slab in our DFT code, with a search for lower electronic states, 2 runs (120 to 137 atoms): 111 to 124 s each on 16 vCPUs (AMD EPYC).", "RPBE single point on a slab in our DFT code, with a search for lower electronic states, 2 runs (120 to 137 atoms): 119 to 254 s each on 16 vCPUs (Intel Xeon).", "searches for saddles and their ends with a learned potential, and not DFT (137 atoms): 21 s on one shared H100.", "rev-vdW-DF2 force constants of an adsorbate by finite differences in our DFT code, 3 runs (137 atoms): 1,356 to 2,475 s each on 16 vCPUs (AMD EPYC, Intel Xeon)."]}